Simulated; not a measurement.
{"formula": "Mn4ZnGa3", "space_group": "Pmmm", "property": "Bader charges", "method": {"name": "r²SCAN, with Bader's analysis of the density", "program": "our DFT code", "known_error": "In our tests on over 100 crystals, our DFT code's and VASP's mean charges of an element differed by 0.01 e in the median, and by about 0.3 e at most, in perchlorates, where our DFT code's match a calculation with all the electrons."}, "notes": ["A Bader charge is not an oxidation state: in a salt it's usually smaller, and in an alloy it also counts how the atoms share the space.", "Our own script averages the atoms' charges, and gives any maximum of the density on a bond between two like atoms of a non-metal or metalloid to those atoms.", "Electrons between the atoms, as in an electride, count as an atom's unless the density has a maximum there.", "The remaining notes are on the crystal's structure and ground state.", "r²SCAN can give a metal moments that are too large, or that the real one lacks, and can choose the wrong order.", "r²SCAN's large moments on Mn made several metals' volumes over 5% too large in our tests."], "caution": "The crystal's structure or ground state is in some doubt; see the notes after the results.", "values": {"mean_charges_e": {"Mn": 0.34, "Zn": -0.25, "Ga": -0.37}, "mean_basin_volumes_Å3": {"Mn": 12.8, "Zn": 14.4, "Ga": 15.9}}, "structure": {"cell": {"a": 3.633, "b": 3.945, "c": 7.906}, "sites": [["Mn", "1a", 0, 0, 0], ["Mn", "1c", 0, 0, 0.5], ["Mn", "2r", 0, 0.5, 0.2528], ["Zn", "1f", 0.5, 0.5, 0], ["Ga", "1h", 0.5, 0.5, 0.5], ["Ga", "2s", 0.5, 0, 0.2462]], "relaxed_in": "r²SCAN", "starting_structure": "a calculated one from the Alexandria database"}, "ground_state": {"method": "r²SCAN", "program": "our DFT code", "energy_above_hull_meV_per_atom": 16, "magnetic_order": "antiferromagnetic"}, "notes_on_the_results": {"notes": ["The remaining notes are on the crystal's structure and ground state.", "The crystal's relaxation moved far from the starting structure.", "Against the structure on which the magnetic orders were first compared, the lowest one's relaxation strains the crystal by up to 3.4%."]}, "run_times": {"this_property": ["Our DFT code, r²SCAN single point with Bader charges (16 atoms, 400 k-points, spin-polarised): 34 s on 16 vCPUs (AMD EPYC)."]}}